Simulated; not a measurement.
{"step": "Al(iPr-amd)I* → Al(iPr-amd)* + I*", "abbreviations": {"iPr-amd": "N,N'-diisopropylacetamidinate, C8H17N2"}, "face": "CoAl(110)", "about": "Part of a network of reactions for the thermal atomic layer deposition of CoAl on itself. The slab was cut from the crystal at rev-vdW-DF2's lattice (a = 2.839 Å), and is 6.2 Å thick, with its lowest 50% of atoms held and Al and Co outermost. It's the face that NiAl and RhAl have lowest in rev-vdW-DF2, and its surface energy is 5% above that of CoAl's own lowest, (210), at the middle of the film's range of chemical potentials. In rev-vdW-DF2's tests of this slab with Cl, CO and an adatom, a finer k-mesh than the energies' moved an energy of adsorption by up to 0.02 eV (0.8%), a wider cell (where the site was the same) by 0.006 eV (0.3%), and more held layers by 0.04 eV (1.9%), where the percentages are of those energies' mean size. The clean slab has no moment in rev-vdW-DF2, but r²SCAN+rVV10 has a magnetic state that is 41 meV an atom lower, which isn't used.", "method": "Plane-wave PAW DFT in our DFT code. rev-vdW-DF2 made the structures and vibrations, from starts that learned potentials proposed, and r²SCAN+rVV10, optB88-vdW and RPBE are single points on those structures. optB88-vdW is close kin to rev-vdW-DF2, so their agreement shows little, and RPBE has no dispersion, so it binds large fragments too weakly. A star marks what is adsorbed. Each fragment is alone in its cell on a clean face, where a film that grows is crowded and rough. Energies are electronic, with no zero-point energy unless they say so. The slab is Al56Co56, with its lowest 56 atoms held, in a cell of 1.60 nm² by 25 Å, with a dipole correction. Its k-mesh is 2×2 shifted for structures and 2×2 shifted for energies, which are extrapolated from a Gaussian smearing of 0.2 eV. Each energy had a search for lower electronic states. rev-vdW-DF2's also tested for a magnet, and the other methods have spin only where it found one. Wavenumbers are with the slab held still, so by the reduced mass the stretch of a bond to one of its atoms is too low, by up to about half where that atom is much the lighter. Reactants and products are each at their lowest found, and apart, from runs that aren't among those timed here. Atoms count as bonded within 1.22 times the sum of their covalent radii plus 0.1 Å, and hollows of different stacking aren't told apart.", "search": "The learned potential PET-MAD began 18 scans and 40 guesses with the bonds half made, and refined the lowest, which it also tried at 24 other places. Another learned potential climbed from 32 copies of the lowest tops. DFT tried 3 of the lowest paths, and a lower one may exist. Moves between sites and conformers are taken to be faster than the step. One calculator jumped between all these structures, which is the likely cause of any warning on its trajectory's energy.", "known_errors": ["Against 15 barriers of small molecules on Ru, Rh, Ir and NiAl, derived from measurements (three are those of functionals that match molecular beams, one of them RPBE), the mean absolute error was 0.41 eV (46% of the mean size) in rev-vdW-DF2, 0.50 (55%) in r²SCAN+rVV10, 0.35 (39%) in optB88-vdW and 0.16 (18%) in RPBE. On average rev-vdW-DF2 put the 7 from the gas 0.56 eV (77%) too low, the 5 splittings on the surface 0.29 eV (31%) too low and the 3 recombinations 0.28 eV (22%) too high. In rev-vdW-DF2, 29 differences between them of over 0.2 eV (0.87 on average) were 58% off, and 86% had the right sign. So rev-vdW-DF2 missed our pass mark (0.2 eV and 25%, with differences under 50% off and 85% right in sign). RPBE met it. Trends between faces are barely tested. No measured case had a halogen, a precursor or a large ligand, or was on Mo or a silicide.", "In all 26 whole reactions that were checked against tabulated enthalpies (of metal halides, carbonyls and RuO₄), all four methods put the way from the gaseous precursor to the film too far uphill, by a mean 1.6 to 1.9 eV a molecule (47% to 57% of the mean size). Their spread doesn't show this error, and how it's shared among the steps is unknown.", "A random 162 steps were searched again on PET-MAD alone, about three times as hard and from another seed. In rev-vdW-DF2 its top was over 0.1 eV lower (about 14% of a typical barrier) in 24, and that much higher in 11. Only 10 of the lower ones were converged saddles that lead to the products, and those were at most 0.5 eV lower.", "As a test of the program alone, VASP made r²SCAN+rVV10 single points on the same structures for 1099 steps of smaller fragments without spin. Its barriers differed from our DFT code's by a mean 0.004 eV (0.6% of their mean size), and by at most 0.03."], "outcome": "The top is a saddle that was converged on DFT's forces, with a negative curvature along its mode. DFT relaxations from its two sides gave the structures before and after it. Those could stop at 0.05 eV/Å, so either may be a shelf and no true minimum. The Al–I distance is already 3.41 Å in the minimum before this saddle, as such a bond is stretched in the reactant too.", "top_above_the_reactants_eV": {"rev-vdW-DF2": 0.42, "r²SCAN+rVV10": 0.5, "optB88-vdW": 0.36, "RPBE": 0.49, "range": "0.14 eV, 32% of their mean size (0.14 eV without RPBE)"}, "reaction_energy_eV": {"rev-vdW-DF2": -0.02, "r²SCAN+rVV10": -0.05, "optB88-vdW": 0.0, "RPBE": -0.02, "range": "0.05 eV, of values near zero (0.05 eV without RPBE)", "signs": "too near zero to tell"}, "rates": {"about": "By transition-state theory, at kT/h over the highest in free energy of the top and the two sides, with no tunnelling, diffusion or count of equivalent paths. Where two fragments meet, a constant is per site, and is to be multiplied by both coverages. The adsorbate's atoms vibrate harmonically on a rigid slab, with imaginary modes and those under 50 cm⁻¹ raised to that, which understates the entropy of what is loosely bound.", "°C": [200, 300, 400], "forward": {"rev-vdW-DF2_zero_point_change_to_the_top_eV": -0.03, "rev-vdW-DF2_prefactor_over_the_top_at_300_°C_per_s": "3.2e+12", "log10_rate_constant_per_s": {"rev-vdW-DF2": [8.3, 9.0, 9.6], "r²SCAN+rVV10": [7.4, 8.3, 9.0], "optB88-vdW": [8.9, 9.5, 10.0], "RPBE": [7.6, 8.5, 9.1], "range": [1.5, 1.2, 1.0], "range_without_RPBE": [1.5, 1.2, 1.0]}}, "backward": {"rev-vdW-DF2_zero_point_change_to_the_top_eV": 0.0, "rev-vdW-DF2_prefactor_over_the_top_at_300_°C_per_s": "1.8e+12", "log10_rate_constant_per_s": {"rev-vdW-DF2": [7.6, 8.4, 9.0], "r²SCAN+rVV10": [6.4, 7.5, 8.2], "optB88-vdW": [8.4, 9.1, 9.6], "RPBE": [6.8, 7.8, 8.5], "range": [2.0, 1.6, 1.4], "range_without_RPBE": [2.0, 1.6, 1.4]}}}, "in_rev-vdW-DF2": {"apart": {"Al(iPr-amd)I*": "Al to 2 Al and 2 Co; I to 2 Al and 2 Co", "Al(iPr-amd)*": "Al to 2 Al and 2 Co", "I*": "I to 2 Al and 2 Co"}, "along_the_path": {"before": {"eV_against_the_top_on_the_structures_mesh": -0.42, "parting_Al1–I29_Å": 3.41, "bonded": "Al to 2 Al and 2 Co; I to 2 Al and 2 Co"}, "top": {"eV_against_the_top_on_the_structures_mesh": 0.0, "parting_Al1–I29_Å": 4.47, "bonded": "Al to 2 Al and 2 Co; I to 2 Al and 1 Co"}, "after": {"eV_against_the_top_on_the_structures_mesh": -0.42, "parting_Al1–I29_Å": 5.75, "bonded": "Al to 2 Al and 2 Co; I to 2 Al and 2 Co"}}, "at_the_top": {"bonds_to_the_slab_Å": {"Al1–Co(s)": [2.34, 2.56], "Al1–Al(s)": [2.84, 2.87], "I29–Co(s)": [2.56], "I29–Al(s)": [3.19, 3.25]}, "own_bonds_Å": {"Al1–C6": 2.36, "C2–C6": 1.5, "Al1–N7": 1.95, "C6–N7": 1.34, "N7–C8": 1.46, "C8–C10": 1.53, "C8–C14": 1.53, "Al1–N18": 1.95, "C6–N18": 1.34, "N18–C19": 1.46, "C19–C21": 1.53, "C19–C25": 1.53}, "bader_charge_e": 0.48, "bader_charges_e": {"Al1": 1.8, "C2": 0.02, "C6": 0.97, "N7": -1.36, "C8": 0.38, "C10": 0.01, "C14": 0.01, "N18": -1.36, "C19": 0.39, "C21": 0.01, "C25": 0.01, "I29": -0.41}, "work_function_eV": {"clean": 5.01, "with_it": 3.98}, "d_band_centre_of_the_bonded_atoms_when_clean_eV": -0.72, "largest_move_of_a_slab_atom_Å": 0.1, "wavenumbers_cm-1": "27i 22 39 43 50 52 66 71 76 95 100 106 112 122 166 190 233 235 239 260 267 271 299 385 409 415 437 446 498 546 562 608 810 816 871 895 896 910 922 922 1007 1009 1060 1106 1113 1126 1150 1160 1228 1296 1297 1332 1337 1342 1344 1351 1361 1363 1403 1416 1420 1422 1425 1431 1435 1437 1439 1442 1464 1480 2883 2899 2900 2906 2917 2921 2961 2973 2977 2979 2983 3006 3006 3010 3012 3023 3063", "structure_Å": "Al1 0.00 0.00 1.88; C2 -0.58 -0.57 5.65; H3 0.26 -0.23 6.29; H4 -0.70 -1.64 5.81; H5 -1.49 -0.06 5.99; C6 -0.30 -0.28 4.21; N7 0.53 -1.02 3.46; C8 1.31 -2.14 3.98; H9 1.35 -2.05 5.08; C10 0.67 -3.49 3.63; H11 -0.37 -3.55 3.98; H12 0.67 -3.64 2.54; H13 1.25 -4.32 4.08; C14 2.75 -2.06 3.47; H15 2.79 -2.20 2.37; H16 3.36 -2.86 3.92; H17 3.21 -1.09 3.71; N18 -0.84 0.71 3.49; C19 -1.73 1.74 4.03; H20 -1.66 1.71 5.13; C21 -3.19 1.48 3.64; H22 -3.51 0.47 3.94; H23 -3.32 1.56 2.55; H24 -3.85 2.22 4.11; C25 -1.27 3.12 3.58; H26 -1.91 3.90 4.02; H27 -1.34 3.22 2.48; H28 -0.23 3.31 3.87; I29 -3.38 -2.88 2.39; Al(s) -1.37 1.57 -0.08; Al(s) 0.99 -1.78 -0.09; Co(s) 0.95 0.70 -0.14; Co(s) -1.30 -0.88 -0.14; Al(s) -1.34 -3.39 -0.02; Al(s) -3.66 -5.04 -0.03; Co(s) -3.69 -2.53 -0.13"}}, "notes": ["Whatever has over nine atoms other than H is in a wider cell than the rest. Each energy is taken against its own cell's clean slab."], "run_times": ["a search for a fragment's poses with the learned potential PET-MAD (141 atoms): 1,301 s on 16 vCPUs (AMD EPYC).", "a search for a step's saddles with the learned potential PET-MAD (141 atoms): 1,174 s on 16 vCPUs (AMD EPYC).", "rev-vdW-DF2 search for a saddle and its ends in our DFT code, with the learned potential PET-MAD choosing the steps, 4 runs (141 atoms): 196 to 7,000 s each on 16 vCPUs (AMD EPYC, Intel Xeon).", "rev-vdW-DF2 relaxation of a slab in our DFT code (112 atoms): 90 s on 16 vCPUs (AMD EPYC).", "rev-vdW-DF2 single point on a slab in our DFT code, with a search for lower electronic states, 3 runs (112 to 141 atoms): 39 to 1,491 s each on 16 vCPUs (AMD EPYC).", "r²SCAN+rVV10 single point on a slab in our DFT code, with a search for lower electronic states, 2 runs (112 to 141 atoms): 229 to 235 s each on 16 vCPUs (AMD EPYC, Intel Xeon).", "optB88-vdW single point on a slab in our DFT code, with a search for lower electronic states, 2 runs (112 to 141 atoms): 47 to 59 s each on 16 vCPUs (AMD EPYC).", "RPBE single point on a slab in our DFT code, with a search for lower electronic states, 2 runs (112 to 141 atoms): 37 to 39 s each on 16 vCPUs (AMD EPYC).", "searches for saddles and their ends with a learned potential, and not DFT (141 atoms): 33 s on one shared H100.", "rev-vdW-DF2 force constants of an adsorbate by finite differences in our DFT code, 5 runs (141 atoms): 903 to 2,149 s each on 16 vCPUs (AMD EPYC, Intel Xeon)."]}